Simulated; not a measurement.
{"formula": "W2CoIr5", "space_group": "Amm2", "property": "electric field gradients and quadrupole couplings", "method": {"name": "r²SCAN", "program": "dft", "known_error": "These runs use the DFT code's usual PAW data, as the ground state did."}, "notes": ["The gradients are for atoms at rest. Vzz is the tensor's principal value of largest size. A coupling is the size of eQVzz/h, for the isotope's tabulated quadrupole moment Q (Stone, IAEA, INDC(NDS)-0833, 2021). A site's number counts its element's sites in the structure's order.", "Spin–orbit coupling is left out, which can move the gradients at and beside W and Ir. In our tests it moved some heavy elements' by next to nothing, and Bi's in Bi₂Se₃ by over half.", "We haven't compared a gradient at W1 and W2 with measurement, so the known error doesn't cover it.", "The gradients are those of the magnetic state, whose order, uneven filling of the orbitals or slight distortion can give a site a gradient or an asymmetry that the structure's symmetry forbids. Where it makes a site's atoms differ, the largest is given. An NQR line leaves out the hyperfine field of that order, which would split it.", "The remaining notes are on the crystal's structure and ground state.", "r²SCAN puts the magnetic metals Cr, Fe and Co too low in energy beside many of their compounds, so one that has been made can seem unstable, most of all where that element is among its competing phases.", "r²SCAN can give a metal moments that are too large, or that the real one lacks, and can choose the wrong order."], "caution": "Some of these results are doubtful; see the notes after them.", "structure": {"cell": {"a": 4.364, "b": 5.468, "c": 9.454}, "sites": [["W", "2a", 0, 0, 0], ["W", "2b", 0.5, 0, 0.3375], ["Co", "2a", 0, 0, 0.5002], ["Ir", "2b", 0.5, 0, 0.8307], ["Ir", "4d", 0, 0.2485, 0.7522], ["Ir", "4e", 0.5, 0.2467, 0.5793]], "relaxed_in": "r²SCAN", "starting_structure": "a calculated one from the Open Quantum Materials Database"}, "values": {"sites": {"W1": {"Vzz_1e21_V_per_m2": -10.2, "asymmetry": 0.65}, "W2": {"Vzz_1e21_V_per_m2": 2.89, "asymmetry": 0.14}, "Co": {"Vzz_1e21_V_per_m2": -2.23, "asymmetry": 0.38, "isotope": "59Co", "quadrupole_coupling_size_MHz": 22.6, "highest_NQR_line_MHz": 4.78}, "Ir1": {"Vzz_1e21_V_per_m2": -6.47, "asymmetry": 0.09, "Vzz_axis": "along a", "isotope": "191Ir", "quadrupole_coupling_size_MHz": 128, "highest_NQR_line_MHz": 63.9}, "Ir2": {"Vzz_1e21_V_per_m2": -6.7, "asymmetry": 0.97, "isotope": "191Ir", "quadrupole_coupling_size_MHz": 132, "highest_NQR_line_MHz": 75.8}, "Ir3": {"Vzz_1e21_V_per_m2": -2.6, "asymmetry": 0.75, "Vzz_axis": "along a", "isotope": "191Ir", "quadrupole_coupling_size_MHz": 51.3, "highest_NQR_line_MHz": 27.9}}}, "ground_state": {"method": "r²SCAN", "program": "dft", "energy_above_hull_meV_per_atom": 18, "magnetic_order": "antiferromagnetic"}, "notes_on_the_results": {"notes": ["At Ir3, a coarser mesh of k-points changes the gradient by 10%.", "By Löwdin's projections in the DFT code, Ir1's d orbitals hold 7.85 electrons, and dxy + dx²−y² − (dxz + dyz)/2 − dz² is +0.02, with z along the axis of Vzz; Ir2's d orbitals hold 7.90 electrons, and dxy + dx²−y² − (dxz + dyz)/2 − dz² is +0.06, with z along the axis of Vzz; Ir3's d orbitals hold 7.90 electrons, and dxy + dx²−y² − (dxz + dyz)/2 − dz² is −0.03, with z along the axis of Vzz. These counts move charge from anions to cations, so they compare only between sites with like neighbours, and to about 0.03 electron. A positive imbalance makes Vzz more positive, but uneven p orbitals, which aren't counted, often outweigh it.", "The gradient at Ir1, Ir2 and Ir3 is less sure than the known error says.", "At W1, W2 and Co, a coarser mesh of k-points may change the gradient by up to a quarter, or by 0.04 × 10²¹ V/m² where it is small.", "Where the asymmetry is near 1, Vzz's sign and axis say little."]}, "run_times": {"this_property": ["r²SCAN single point with electric field gradients (16 atoms, 880 k-points, spin-polarised): 4.0 min on 16 vCPUs (Intel Xeon).", "r²SCAN single point with electric field gradients on a coarser k-mesh as a check (16 atoms, 392 k-points, spin-polarised): 2.0 min on 16 vCPUs (Intel Xeon).", "r²SCAN single point (16 atoms, 500 k-points, spin-polarised): 1.7 min on 16 vCPUs (AMD EPYC).", "Together these used 2.1 vCPU-hours."]}}